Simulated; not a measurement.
{"formula": "K3PmHo2Se6", "space_group": "C2/m", "property": "relaxed structure and formation energy", "method": {"name": "r²SCAN+rVV10", "program": "our DFT code"}, "notes": ["A learned potential took the relaxation's first steps, and DFT finished it. No distortion of lower symmetry was looked for, except any that an order of spins or orbitals brings, so the crystal may be unstable against one.", "The hull is built from a list of measured and predicted phases of these elements, in the same method. Most of those were relaxed by a learned potential and then loosely by DFT, which in a few left the potential's cell as it was.", "The density takes Pm's mass number as 145.", "A label such as K1 counts that element's sites, in the structure's order.", "The formation energy is relative to bcc K, double hcp Pm, hcp Ho (taken without spin, though weak 5d moments would lower that metal by about 20 meV per atom in r²SCAN with 4f frozen) and trigonal Se.", "Our list of phases has no other structure of this formula, so none was compared.", "Pm and Ho are calculated as trivalent, with their 4f electrons held in the core, so those moments and levels are left out. Their PAW files are pslibrary's, regenerated with an added f projector that was set by agreement with VASP.", "Holding 4f in the core leaves false steps in formation energy from one lanthanide to the next. The energy above the hull mostly cancels these steps. A frozen 4f shell overstates the lanthanides' contraction. In our r²SCAN tests against measured cells, insulators' volumes were typically 2% too large with Pr or Nd and 1 to 2% too small with Dy to Tm, against 0.5% too large with Y, La or Lu.", "Promethium has no stable isotope, so this crystal is radioactive.", "The gap in r²SCAN+rVV10 is usually too narrow, but the 4f levels that are left out, above all Pr's and Tb's, can really lie inside a wide gap, and make the real one narrower still."], "values": {"formation_energy_eV_per_atom": -2.049, "energy_above_hull_meV_per_atom": 2, "band_gap_eV": 2.22, "gap_is_direct": false, "least_direct_gap_eV": 2.7, "density_g_per_cm3": 5.13, "volume_Å3_per_atom": 28.76, "magnetic_order_without_4f_moments": "none", "dimensions_of_bonding": 3, "is_polar": false, "nearest_neighbours_Å": {"Ho–Se": 2.86, "Pm–Se": 2.93, "K–Se": 3.23}, "neighbours": {"K1": "6 Se (2 at 3.23 and 4 at 3.29 Å) [KSe₆ octahedron, angles 79 to 101°]", "K2": "6 Se (2 at 3.24, 2 at 3.28 and 2 at 3.29 Å) [KSe₆ octahedron, angles 79 to 102°]", "Pm": "6 Se (2 at 2.93 and 4 at 2.94 Å) [PmSe₆ octahedron, angles 86 to 94°]", "Ho": "6 Se (2 at 2.86 and 4 at 2.87 Å) [HoSe₆ octahedron, angles 86 to 93°]", "Se1": "2 Ho at 2.87 Å, 1 Pm at 2.93 Å and 3 K (1 at 3.23 and 2 at 3.28 Å)", "Se2": "2 Ho at 2.86 and 2.87 Å, 1 Pm at 2.94 Å and 3 K (1 at 3.24 and 2 at 3.29 Å)"}, "lowest_mixture_of_other_formulas": [{"formula": "KHoSe2", "space_group": "R-3m", "share_of_atoms": 0.667, "formation_energy_eV_per_atom": -2.055, "structure_is_by_analogy": true}, {"formula": "KPmSe2", "space_group": "R-3m", "share_of_atoms": 0.333, "formation_energy_eV_per_atom": -2.043, "structure_is_by_analogy": true}], "energy_above_that_mixture_meV_per_atom": 2}, "structure": {"cell": {"a": 7.261, "b": 12.58, "c": 7.935, "beta": 107.78}, "sites": [["K", "2a", 0, 0, 0], ["K", "4g", 0, 0.3351, 0], ["Pm", "2d", 0, 0.5, 0.5], ["Ho", "4h", 0, 0.1669, 0.5], ["Se", "4i", 0.2283, 0, 0.7082], ["Se", "8j", 0.2402, 0.3295, 0.7088]], "relaxed_in": "r²SCAN+rVV10", "before_relaxation": {"source": "a calculated one from the Alexandria database", "space_group": "C2/m", "cell": {"a": 7.339, "b": 12.714, "c": 8.068, "beta": 107.65}, "sites": [["K", "2a", 0, 0, 0], ["K", "4g", 0, 0.3345, 0], ["Pm", "2d", 0, 0.5, 0.5], ["Ho", "4h", 0, 0.1668, 0.5], ["Se", "4i", 0.2281, 0, 0.7059], ["Se", "8j", 0.239, 0.3297, 0.706]]}}, "notes_on_the_results": {"notes": ["Through its 6 Se, Pm shares edges with 6 Ho. Through its 6 Se, Ho shares edges with 3 Pm and 3 Ho. That count leaves out K.", "No moments survive from a start with parallel spins.", "The band gap is indirect, from Γ to the zone-boundary point k = (0, 1, 0). The least direct gap lies at a point near k = (0, 0.85, 0). Here k is in the reciprocal axes of the conventional cell."], "on_the_method": {"known_error": "On compounds with a large volume per atom in our tests, it missed measured formation enthalpies by 0.06 eV per atom and volumes by 1.7% on average. Its competing phases and elements may have used any of our builds. Put on one zero, their energies agreed within 0.13 meV per atom in nine of ten, but about one magnetic run in fifty ended in another state."}}, "run_times": {"relaxation_and_ground_state": ["The learned potential PET-OMat, first guess at the structure, which DFT may not use (12 atoms): 6 s on 4 vCPUs (Intel Xeon).", "Our DFT code, r²SCAN+rVV10 single point (12 atoms, 24 k-points, spin-polarised): 22 s on 4 vCPUs (Intel Xeon).", "Our DFT code, r²SCAN+rVV10 single point (12 atoms, 108 k-points): 10 s on 16 vCPUs (Intel Xeon).", "Our DFT code, r²SCAN+rVV10 relaxation (12 atoms, 24 k-points, 5 steps): 41 s on 16 vCPUs (Intel Xeon).", "Our DFT code, r²SCAN+rVV10 single point with band energies, 2 runs (12 atoms, 30 k-points): 10 s (bands at 69 k-points) and 14 s (bands at 47 k-points) on 16 vCPUs (Intel Xeon).", "Our DFT code, r²SCAN+rVV10 single point with band energies (12 atoms, 30 k-points, bands at 23 k-points): 29 s on 4 vCPUs (Intel Xeon).", "Together these used 24 vCPU-minutes."]}}